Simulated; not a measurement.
{"material": "amorphous Si₉₀B₁₀ oxynitride with 81% N", "family": "silicate glasses and oxynitrides", "design": {"base": "Si", "second": "B", "second_percent": 10, "third": null, "third_percent": 0, "fourth": null, "fourth_percent": 0, "nitrogen": 81}, "nominal_atomic_percent": {"B": 4.19, "N": 47.08, "O": 11.04, "Si": 37.69}, "method": "One cell of this glass, which learned potentials quenched from the melt and DFT then relaxed. One cell's values scatter about the glass's. Springs kept the hot anions from pairing. So fast a quench leaves more disorder than a real glass has, and the composition may really crystallise or unmix. VASP then calculated the cells in r²SCAN+rVV10 at one k-point, without spin. A cell counts as relaxed if no force is over 0.15 eV/Å. A learned potential proposes how the ions follow a strain or a field, and directions in which it slides are pinned. That can leave one cell's modulus a fifth too high. The moduli are Voigt's averages, an upper bound. Neighbours are counted within 1.32 times the cation's usual distance to its three nearest anions, and their means are over the cations. The mean bond length averages each kind of bond's median. The formation energy is from the elements' crystals and molecules, whose runs had their own cutoff and k-meshes, with no correction. The electrons' responses are plain r²SCAN's. The spectrum is of independent electrons on a finer mesh, with the empty bands raised by HSE06's shift. Tauc's line is fitted where α is 30,000 to 200,000 per cm, and no gap is given where it ends well below the cells' lowest transitions. The index is at 633 nm, from ε∞ in a finite field, with that spectrum's dispersion.", "check_against_measurements": {"summary": "Against measurements on dense films and bulk glasses of oxides and oxynitrides, this method's mean error, and its root-mean-square error in a change, were: density 1% low and 5% (45 cases); Young's modulus 18% low and 21% (29 cases); index 1% high and 3% (34 cases); dielectric constant κ 3% low and 37% (76 cases); Tauc gap 13% low and 23% (31 cases, and 1 with no value). Over amorphous materials of all sorts, they were 1% high and 2% for 50 bond lengths, and 1% high and 13% for 53 coordination numbers. No formation energy or thermal conductivity was compared.", "properties": {"density": {"bar": "met", "least_change_taken_as_resolved": "12%"}, "Young's modulus": {"bar": "missed, with an error in a change of 21% (23% among films), against a bar of 11% and 64% for predicting no change", "least_change_taken_as_resolved": "26%"}, "refractive index": {"bar": "missed, with an error in a change of 4.1% among films, against a bar of 3.5% and 19% for predicting no change", "least_change_taken_as_resolved": "7%"}, "dielectric constant κ": {"bar": "missed, with an error in a change of 37% (45% among films), against a bar of 15% and 90% for predicting no change", "least_change_taken_as_resolved": "45%"}, "Tauc gap": {"bar": "missed, with an error in a change of 23%, against a bar of 9% and 39% for predicting no change", "least_change_taken_as_resolved": "26%"}, "mean bond length": {"bar": "missed, with an error in a change of 2.7% among films, against a bar of 2% and 22% for predicting no change", "least_change_taken_as_resolved": "4%"}, "mean coordination number": {"bar": "missed, with an error in a change of 13% (15% among films), against a bar of 10% and 69% for predicting no change", "least_change_taken_as_resolved": "17%"}}}, "caution": "Some of these results are doubtful; see the notes after them.", "atoms_in_the_cell": {"B": 4, "N": 46, "O": 11, "Si": 37}, "density_g_per_cm3": 2.99, "youngs_modulus_gpa": 237.025, "mean_coordination": 3.976, "mean_bond_length_angstrom": 1.704, "formation_energy_ev_per_atom": -1.369, "static_dielectric_constant": 8.023, "refractive_index": 1.968, "tauc_gap_ev": 4.54, "bulk_modulus_gpa": 157.032, "shear_modulus_gpa": 94.929, "electronic_dielectric_constant": 3.771, "hse06_gap_between_levels_at_gamma_ev": 3.455, "failures": [], "structure_from_the_learned_potential": {"cubic_cell_side_angstrom": 10.186, "positions_angstrom": {"B": [[7.624, 4.904, 2.868], [2.638, 4.666, 5.94], [8.482, 5.29, 0.561], [9.017, 2.121, 8.295]], "N": [[9.66, 4.813, 5.509], [4.9, 8.336, 9.764], [2.747, 9.122, 1.406], [3.188, 2.647, 2.199], [1.135, 4.264, 3.217], [2.9, 6.498, 9.494], [6.351, 4.133, 5.637], [8.805, 6.118, 7.491], [5.628, 1.539, 4.548], [3.858, 2.265, 6.885], [8.476, 3.205, 7.454], [6.409, 2.444, 0.827], [6.678, 5.949, 3.218], [0.222, 9.905, 3.213], [5.737, 3.674, 8.431], [6.395, 8.984, 4.219], [4.405, 9.914, 7.061], [7.248, 3.556, 3.149], [5.383, 5.397, 0.41], [9.427, 2.609, 1.761], [8.485, 0.276, 5.285], [3.538, 4.849, 7.041], [0.95, 4.428, 0.445], [1.674, 0.437, 5.944], [2.607, 7.809, 6.808], [2.612, 5.873, 5.19], [8.187, 8.197, 2.28], [1.559, 1.307, 0.465], [9.188, 0.097, 0.616], [8.867, 5.266, 2.085], [6.785, 9.046, 7.066], [7.657, 6.887, 5.298], [2.281, 9.364, 8.74], [6.507, 0.147, 9.427], [9.779, 2.523, 9.392], [1.936, 3.46, 5.602], [2.983, 3.637, 9.529], [6.536, 1.554, 6.931], [3.14, 5.492, 1.839], [9.018, 6.479, 0.136], [8.793, 0.702, 8.092], [4.612, 4.422, 3.526], [3.97, 1.086, 10.07], [5.208, 6.916, 5.477], [5.098, 7.478, 2.215], [7.72, 0.782, 2.726]], "O": [[7.804, 4.377, 10.074], [5.394, 10.047, 1.675], [1.527, 2.184, 7.97], [5.034, 6.697, 7.91], [2.23, 8.28, 4.025], [10.145, 2.177, 4.639], [0.183, 7.481, 5.429], [0.682, 4.553, 8.001], [0.605, 7.556, 1.998], [8.316, 8.447, 9.003], [0.518, 7.47, 8.63]], "Si": [[0.533, 3.713, 4.694], [6.631, 7.772, 2.974], [4.664, 6.653, 9.49], [4.476, 8.745, 1.275], [2.567, 0.011, 0.009], [2.497, 5.161, 0.314], [9.168, 6.445, 5.812], [5.798, 3.28, 4.17], [1.076, 3.383, 9.077], [2.179, 2.048, 6.517], [1.806, 7.297, 5.26], [9.456, 4.559, 7.226], [6.975, 0.416, 4.193], [2.95, 4.118, 2.888], [9.163, 7.123, 8.778], [7.737, 2.351, 2.037], [6.221, 3.945, 10.055], [9.3, 7.028, 1.722], [6.36, 5.745, 5.014], [5.588, 0.951, 0.439], [1.526, 8.787, 2.65], [3.972, 6.449, 6.563], [2.07, 7.668, 8.568], [4.859, 5.711, 2.173], [8.897, 9.812, 2.258], [2.703, 9.599, 7.055], [5.565, 9.294, 8.366], [6.806, 3.227, 7.086], [2.995, 2.306, 0.643], [7.741, 0.329, 6.817], [8.198, 9.988, 9.425], [0.022, 0.564, 4.792], [10.089, 1.564, 0.54], [0.122, 4.077, 1.889], [5.022, 1.198, 6.289], [6.481, 8.094, 5.693], [4.055, 3.566, 8.031]]}}, "structure_relaxed_by_dft": {"cubic_cell_side_angstrom": 10.186, "positions_angstrom": {"B": [[7.62, 4.898, 2.873], [2.635, 4.659, 5.941], [8.498, 5.295, 0.562], [9.015, 2.116, 8.296]], "N": [[9.656, 4.806, 5.504], [4.903, 8.337, 9.779], [2.742, 9.125, 1.411], [3.22, 2.65, 2.197], [1.141, 4.264, 3.217], [2.896, 6.503, 9.493], [6.354, 4.127, 5.631], [8.786, 6.108, 7.487], [5.624, 1.539, 4.551], [3.859, 2.265, 6.89], [8.476, 3.199, 7.454], [6.412, 2.444, 0.816], [6.669, 5.948, 3.209], [0.224, 9.909, 3.214], [5.744, 3.683, 8.426], [6.402, 8.983, 4.215], [4.403, 9.913, 7.068], [7.239, 3.554, 3.142], [5.384, 5.4, 0.408], [9.423, 2.616, 1.757], [8.488, 0.275, 5.284], [3.536, 4.85, 7.044], [0.96, 4.407, 0.448], [1.665, 0.443, 5.955], [2.605, 7.814, 6.807], [2.606, 5.871, 5.195], [8.185, 8.199, 2.269], [1.564, 1.314, 0.467], [9.197, 0.09, 0.615], [8.868, 5.271, 2.093], [6.777, 9.054, 7.06], [7.658, 6.883, 5.281], [2.284, 9.36, 8.747], [6.517, 0.136, 9.437], [9.771, 2.521, 9.394], [1.935, 3.451, 5.598], [2.992, 3.642, 9.529], [6.533, 1.552, 6.932], [3.143, 5.489, 1.832], [9.052, 6.477, 0.132], [8.8, 0.697, 8.091], [4.608, 4.431, 3.535], [3.971, 1.083, 10.07], [5.207, 6.918, 5.487], [5.091, 7.478, 2.224], [7.723, 0.783, 2.724]], "O": [[7.804, 4.391, 10.084], [5.393, 10.05, 1.68], [1.527, 2.189, 7.979], [5.027, 6.704, 7.912], [2.238, 8.289, 4.035], [10.13, 2.183, 4.633], [0.184, 7.475, 5.442], [0.679, 4.555, 8.004], [0.607, 7.552, 2.026], [8.308, 8.438, 8.994], [0.512, 7.47, 8.576]], "Si": [[0.535, 3.711, 4.694], [6.628, 7.778, 2.967], [4.665, 6.657, 9.495], [4.473, 8.747, 1.286], [2.566, 0.014, 0.014], [2.498, 5.161, 0.308], [9.162, 6.438, 5.806], [5.787, 3.278, 4.163], [1.069, 3.381, 9.087], [2.177, 2.051, 6.526], [1.81, 7.299, 5.263], [9.453, 4.555, 7.225], [6.973, 0.414, 4.185], [2.949, 4.117, 2.883], [9.161, 7.116, 8.769], [7.731, 2.35, 2.029], [6.225, 3.951, 10.051], [9.302, 7.031, 1.721], [6.351, 5.744, 5.012], [5.592, 0.949, 0.436], [1.529, 8.798, 2.659], [3.964, 6.444, 6.56], [2.066, 7.669, 8.564], [4.859, 5.712, 2.177], [8.9, 9.814, 2.258], [2.699, 9.604, 7.061], [5.568, 9.291, 8.37], [6.809, 3.227, 7.08], [3.005, 2.31, 0.645], [7.742, 0.332, 6.817], [8.207, 9.981, 9.422], [0.023, 0.568, 4.797], [10.092, 1.565, 0.543], [0.123, 4.078, 1.892], [5.021, 1.197, 6.287], [6.482, 8.097, 5.689], [4.06, 3.571, 8.032]]}}, "notes_on_the_results": {"known_limit": "Over the 6 cells of amorphous Si₉₀B₁₀ oxynitride with 81% N, 2 of the 25 B atoms have only two neighbours. The learned potential's fast quench often leaves such atoms, so boron's coordination here, and the properties that depend on it, needn't be a real glass's."}, "run_times": ["melt and quench on the learned potential PET-MAD-S 1.6 (with VASP's single points, to correct its pressure), 6 runs (98 to 100 atoms): 6,317 to 10,569 s each on 4 vCPUs (AMD EPYC, Intel Xeon).", "r²SCAN+rVV10 relaxation in VASP, 6 runs (98 to 100 atoms): 208 to 332 s each on 16 vCPUs (AMD EPYC, Intel Xeon).", "r²SCAN response to a field in VASP, 4 runs (98 atoms): 347 to 963 s each on 16 vCPUs (AMD EPYC, Intel Xeon).", "r²SCAN+rVV10 force constants in VASP, 4 runs (98 atoms): 345 to 566 s each on 16 vCPUs (AMD EPYC, Intel Xeon).", "r²SCAN+rVV10 elastic constants in VASP, 6 runs (98 to 100 atoms): 621 to 816 s each on 16 vCPUs (AMD EPYC).", "HSE06 levels in VASP, 4 runs (98 atoms): 80 to 116 s each on 16 vCPUs (AMD EPYC).", "r²SCAN optical spectrum in VASP, 4 runs (98 atoms): 400 to 654 s each on 16 vCPUs (AMD EPYC)."]}